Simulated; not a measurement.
{"formula": "Ba2CrTiSe6", "space_group": "P-3m1", "property": "magnetic moments under pressure", "method": {"name": "r²SCAN+rVV10, from cells of slightly less and more volume with the shape and atoms relaxed, at 0 K", "program": "dft", "known_error": "In our tests of r²SCAN on three strongly magnetic metals, the net moment's fall with pressure was within 12% of the measured one in two of them, but three times too small in YFe₂, and in 29 crystals whose d ln m/d ln V was 1 or more, another meta-GGA found no magnetic order in half, and typically differed by a factor of two in the rest."}, "notes": ["The remaining notes are on the crystal's structure and ground state.", "Without a U, r²SCAN+rVV10 can turn an insulating sulfide or selenide with moments into a metal, as r²SCAN did GaV₄S₈ in our tests, though most such metals had no gap in HSE06 either.", "r²SCAN+rVV10 can give a metal moments that are too large, or that the real one lacks, and can choose the wrong order."], "caution": "Some of these results are doubtful; see the notes after them.", "structure": {"cell": {"a": 6.967, "c": 6.005}, "sites": [["Ba", "2d", "1/3", "2/3", 0.245], ["Cr", "1a", 0, 0, 0], ["Ti", "1b", 0, 0, 0.5], ["Se", "6i", 0.1688, 0.8312, 0.7539]], "relaxed_in": "r²SCAN+rVV10", "starting_structure": "a calculated one, made by putting other elements into a structure from the Materials Project or the Crystallography Open Database and relaxing it with the learned potential PET-OMat"}, "values": {"log_moment_slope_with_log_volume": null, "hydrostatic_bulk_modulus_GPa": null}, "ground_state": {"method": "r²SCAN+rVV10", "program": "dft", "energy_above_hull_meV_per_atom": 41, "magnetic_order": "antiferromagnetic"}, "notes_on_the_results": {"notes": ["Under pressure the cell has a strain that costs next to nothing, so no slope is given.", "Its elastic constants didn't settle whether the structure is mechanically stable, and these results are for it with its symmetry kept.", "The remaining notes are on the crystal's structure and ground state.", "A non-collinear magnetic order, of which none was calculated, is likely to be lower."]}, "run_times": {"this_property": ["r²SCAN+rVV10 relaxation in a fixed cell, 5 runs (20 atoms, 160 k-points, spin-polarised, 3 steps): 1.8 to 2.9 min each on 16 vCPUs (AMD EPYC), summing to 12 min."]}}